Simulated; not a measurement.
{"formula": "BaGeS2", "space_group": "Pmc2_1", "property": "band gap under pressure", "method": {"name": "r²SCAN+rVV10, from cells of slightly less and more volume with the shape and atoms relaxed, at 0 K", "program": "dft", "known_error": "In our tests of r²SCAN on nine mostly stiff crystals without moments, the gap's dE/d ln V was on average 1.0 eV from the measured one and its dE/dP 7 meV per GPa, though a soft crystal's error per GPa can be many times that."}, "notes": ["The remaining notes are on the crystal's structure and ground state.", "The gap in r²SCAN+rVV10 is typically 20 to 30% too narrow, by our tests."], "caution": "Some of these results are doubtful; see the notes after them.", "values": {"gap_slope_with_pressure_meV_per_GPa": -1.0, "gap_slope_with_log_volume_eV": 0.05, "least_direct_gap_slope_with_log_volume_eV": 1.03, "hydrostatic_bulk_modulus_GPa": 44.6}, "structure": {"cell": {"a": 4.142, "b": 4.409, "c": 11.375}, "sites": [["Ba", "2a", 0, 0.1956, 0], ["Ge", "2b", 0.5, 0.3881, 0.2334], ["S", "2a", 0, 0.2873, 0.7174], ["S", "2b", 0.5, 0.3089, 0.4294]], "relaxed_in": "r²SCAN+rVV10", "starting_structure": "a calculated one from the Open Quantum Materials Database"}, "ground_state": {"method": "r²SCAN+rVV10", "program": "dft", "energy_above_hull_meV_per_atom": 119, "band_gap_eV": 1.2, "magnetic_order": "none"}, "notes_on_the_results": {"notes": ["With 2% less and more volume (steps of 0.02 in ln V), and the shape and atoms relaxed, the pressure changes by +0.93 and −0.85 GPa, which is a bulk modulus of 44.6 GPa. Each 1% of volume changes a by 0.38%, b by 0.35% and c by 0.27%.", "The r²SCAN+rVV10 gap changes by 0 meV when squeezed and by +2 meV when stretched, so dE/d ln V is 0.05 eV and dE/dP is −1.0 meV per GPa. The two sides differ, so that slope is rough.", "The least direct gap changes by −20 meV when squeezed and by +21 meV when stretched, so its dE/d ln V is 1.03 eV and its dE/dP is −23.1 meV per GPa.", "A slope of under 1 eV in the volume is within the method's error, so even its sign is unsure.", "The remaining notes are on the crystal's structure and ground state.", "Another structure of this formula, one built by analogy with a form of BaSnS₂, in space group P2_1/c, lies 18 meV per atom below the crystal."]}, "run_times": {"this_property": ["r²SCAN+rVV10 relaxation in a fixed cell, 6 runs (8 atoms, 196 k-points): from 8 s (4 steps) to 30 s (5 steps) on 16 vCPUs, summing to 2.0 min.", "r²SCAN+rVV10 single point with band energies, 3 runs (8 atoms, 50 k-points, bands at 51 k-points): 22 to 26 s each on 4 vCPUs (Intel Xeon), summing to 70 s.", "Together these used 37 vCPU-minutes."]}}